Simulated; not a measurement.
{"material": "amorphous Zn₆₂In₃₈ oxide", "family": "amorphous oxide semiconductors", "design": {"base": "In", "second": "Zn", "second_percent": 62, "third": null, "third_percent": 0, "fourth": null, "fourth_percent": 0}, "nominal_atomic_percent": {"In": 17.35, "O": 54.34, "Zn": 28.31}, "method": "One cell of this glass, which learned potentials quenched from the melt and DFT then relaxed. One cell's values scatter about the glass's. Springs kept the hot anions from pairing. So fast a quench leaves more disorder than a real glass has, and the composition may really crystallise or unmix. VASP then calculated the cells in r²SCAN+rVV10 at one k-point, without spin. A cell counts as relaxed if no force is over 0.15 eV/Å. A learned potential proposes how the ions follow a strain or a field, and directions in which it slides are pinned. That can leave one cell's modulus a fifth too high. The moduli are Voigt's averages, an upper bound. Neighbours are counted within 1.32 times the cation's usual distance to its three nearest anions, and their means are over the cations. The mean bond length averages each kind of bond's median. The formation energy is from the elements' crystals and molecules, whose runs had their own cutoff and k-meshes, with no correction. The electrons' responses are plain r²SCAN's. ε∞ is from our DFT code, by perturbation theory on a 3×3×3 mesh, with the cells as VASP had relaxed them. The ions' part of κ is VASP's, with Born charges from a finite field at one k-point. The spectrum is VASP's, of independent electrons on a 3×3×3 mesh, with the empty bands raised by HSE06's shift. Tauc's line is fitted where α is 30,000 to 200,000 per cm, and no gap is given where it ends well below the cells' lowest transitions. The index is at 633 nm, from our DFT code's ε∞, with that spectrum's dispersion.", "check_against_measurements": {"summary": "Against measurements on dense films and bulk glasses of oxides and oxynitrides, this method's mean error, and its root-mean-square error in a change, were: density 1% low and 5% (45 cases); Young's modulus 18% low and 21% (29 cases); index 1% high and 3% (34 cases); dielectric constant κ 3% low and 37% (76 cases); Tauc gap 13% low and 23% (31 cases, and 1 with no value). Over amorphous materials of all sorts, they were 1% high and 2% for 50 bond lengths, and 1% high and 13% for 53 coordination numbers. No formation energy or thermal conductivity was compared. Those cases had ε∞ from VASP's finite field at one k-point, so the index and κ with our DFT code's ε∞ haven't been compared with measurements.", "properties": {"density": {"bar": "met", "least_change_taken_as_resolved": "12%"}, "Young's modulus": {"bar": "missed, with an error in a change of 21% (23% among films), against a bar of 11% and 64% for predicting no change", "least_change_taken_as_resolved": "26%"}, "refractive index": {"bar": "missed, with an error in a change of 4.1% among films, against a bar of 3.5% and 19% for predicting no change", "least_change_taken_as_resolved": "7%"}, "dielectric constant κ": {"bar": "missed, with an error in a change of 37% (45% among films), against a bar of 15% and 90% for predicting no change", "least_change_taken_as_resolved": "57%"}, "mean bond length": {"bar": "missed, with an error in a change of 2.7% among films, against a bar of 2% and 22% for predicting no change", "least_change_taken_as_resolved": "4%"}, "mean coordination number": {"bar": "missed, with an error in a change of 13% (15% among films), against a bar of 10% and 69% for predicting no change", "least_change_taken_as_resolved": "17%"}}}, "atoms_in_the_cell": {"In": 18, "O": 56, "Zn": 29}, "density_g_per_cm3": 6.314, "youngs_modulus_gpa": 105.511, "mean_coordination": 4.66, "mean_bond_length_angstrom": 2.066, "formation_energy_ev_per_atom": -1.638, "static_dielectric_constant": 13.736, "refractive_index": 2.253, "bulk_modulus_gpa": 112.891, "shear_modulus_gpa": 39.246, "electronic_dielectric_constant": 4.615, "hse06_gap_between_levels_at_gamma_ev": 1.793, "failures": [], "structure_from_the_learned_potential": {"cubic_cell_side_angstrom": 10.874, "positions_angstrom": {"In": [[4.779, 4.786, 8.186], [8.455, 8.529, 10.868], [0.221, 1.422, 7.275], [5.34, 1.646, 3.605], [5.952, 3.417, 0.296], [6.042, 1.422, 8.045], [0.714, 9.116, 6.566], [2.526, 5.141, 10.532], [7.893, 0.847, 0.534], [7.374, 3.258, 5.768], [6.221, 6.046, 2.743], [5.293, 9.454, 0.115], [0.222, 2.787, 1.285], [2.959, 1.829, 9.872], [0.574, 7.809, 1.13], [5.834, 8.453, 8.012], [2.586, 0.237, 1.592], [0.226, 10.215, 9.909]], "O": [[7.034, 2.084, 9.913], [1.201, 5.519, 8.885], [1.767, 9.934, 4.986], [9.635, 6.794, 0.293], [9.392, 0.701, 9.71], [5.955, 6.395, 7.487], [9.459, 8.927, 8.998], [7.895, 4.792, 1.995], [4.454, 9.278, 6.404], [10.735, 7.415, 3.108], [6.627, 7.945, 9.961], [9.674, 3.003, 7.642], [1.386, 10.478, 8.019], [10.722, 4.331, 2.877], [5.147, 7.616, 1.421], [9.128, 10.226, 3.816], [6.618, 2.09, 1.848], [2.626, 7.135, 3.989], [6.994, 1.045, 6.055], [5.166, 6.38, 4.592], [3.621, 1.85, 2.468], [6.933, 5.051, 10.097], [6.369, 3.478, 7.601], [5.248, 10.473, 3.93], [9.347, 1.705, 1.717], [8.925, 2.547, 4.536], [0.521, 5.17, 5.514], [1.05, 2.255, 5.587], [4.261, 3.527, 9.845], [5.902, 3.559, 4.297], [3.952, 6.26, 9.548], [8.041, 5.205, 6.043], [2.021, 6.258, 1.34], [7.227, 8.548, 6.296], [9.797, 10.76, 6.727], [3.748, 1.597, 5.232], [7.181, 9.884, 0.927], [10.068, 7.891, 5.89], [4.18, 0.338, 0.188], [9.255, 6.282, 8.135], [1.615, 2.607, 8.371], [0.973, 1.212, 2.669], [2.72, 4.126, 3.782], [4.133, 9.033, 9.187], [2.232, 7.54, 7.01], [6.671, 10.386, 8.56], [1.111, 8.196, 9.94], [7.931, 6.937, 3.692], [3.417, 4.473, 6.656], [1.357, 0.826, 10.817], [9.983, 3.73, 10.501], [4.934, 4.861, 1.465], [10.19, 9.586, 0.919], [2.199, 9.096, 1.957], [2.11, 3.355, 0.574], [3.976, 1.247, 8.053]], "Zn": [[9.182, 8.379, 4.124], [9.825, 5.875, 6.241], [7.562, 5.323, 8.144], [8.789, 8.092, 7.362], [5.576, 6.446, 10.692], [3.393, 10.285, 7.885], [2.216, 2.109, 4.01], [2.717, 7.722, 8.932], [6.321, 10.044, 5.435], [0.159, 3.916, 8.774], [3.705, 7.635, 5.508], [6.847, 6.684, 5.555], [3.416, 3.758, 2.048], [8.835, 2.57, 9.304], [4.282, 4.595, 4.842], [1.387, 5.574, 3.62], [1.345, 8.602, 3.731], [3.586, 10.547, 5.014], [1.809, 5.609, 6.888], [9.403, 5.821, 2.89], [2.886, 2.525, 6.723], [10.258, 0.056, 2.479], [10.621, 6.88, 9.334], [8.68, 5.083, 0.181], [8.816, 0.622, 5.171], [8.192, 2.983, 2.746], [3.412, 7.429, 2.202], [8.54, 10.582, 8.227], [10.682, 3.465, 4.732]]}}, "structure_relaxed_by_dft": {"cubic_cell_side_angstrom": 10.851, "positions_angstrom": {"In": [[4.773, 4.78, 8.179], [8.429, 8.507, 0.009], [0.202, 1.426, 7.285], [5.356, 1.635, 3.608], [5.943, 3.409, 0.308], [6.011, 1.424, 8.012], [0.702, 9.116, 6.56], [2.51, 5.131, 10.512], [7.868, 0.837, 0.528], [7.391, 3.252, 5.756], [6.208, 6.011, 2.749], [5.269, 9.429, 0.13], [0.22, 2.765, 1.264], [2.937, 1.831, 9.857], [0.577, 7.793, 1.141], [5.818, 8.438, 7.996], [2.577, 0.238, 1.606], [0.22, 10.201, 9.902]], "O": [[7.004, 2.07, 9.887], [1.204, 5.533, 8.86], [1.744, 9.948, 4.978], [9.617, 6.782, 0.308], [9.379, 0.703, 9.667], [5.936, 6.388, 7.468], [9.438, 8.902, 8.984], [7.859, 4.77, 1.959], [4.451, 9.265, 6.393], [10.718, 7.378, 3.11], [6.622, 7.928, 9.937], [9.609, 3.01, 7.596], [1.379, 10.465, 8.021], [10.693, 4.308, 2.845], [5.16, 7.608, 1.44], [9.076, 10.195, 3.797], [6.602, 2.071, 1.846], [2.62, 7.127, 3.99], [6.973, 1.043, 6.024], [5.148, 6.372, 4.582], [3.636, 1.837, 2.468], [6.909, 5.026, 10.056], [6.352, 3.473, 7.568], [5.249, 10.427, 3.89], [9.328, 1.696, 1.694], [8.923, 2.533, 4.517], [0.533, 5.144, 5.488], [1.058, 2.231, 5.598], [4.256, 3.516, 9.829], [5.924, 3.574, 4.267], [3.945, 6.246, 9.537], [8.031, 5.204, 6.009], [2.025, 6.246, 1.347], [7.219, 8.527, 6.288], [9.779, 10.73, 6.711], [3.779, 1.594, 5.227], [7.154, 9.859, 0.94], [10.056, 7.873, 5.878], [4.145, 0.328, 0.174], [9.256, 6.236, 8.118], [1.582, 2.62, 8.374], [0.969, 1.218, 2.683], [2.703, 4.112, 3.79], [4.129, 9.013, 9.179], [2.224, 7.548, 6.99], [6.641, 10.371, 8.54], [1.115, 8.195, 9.939], [7.911, 6.915, 3.664], [3.415, 4.468, 6.651], [1.331, 0.842, 10.819], [9.962, 3.722, 10.459], [4.918, 4.858, 1.461], [10.163, 9.564, 0.931], [2.198, 9.077, 1.966], [2.107, 3.348, 0.58], [3.947, 1.252, 8.038]], "Zn": [[9.161, 8.352, 4.114], [9.817, 5.856, 6.206], [7.552, 5.292, 8.116], [8.772, 8.054, 7.351], [5.566, 6.432, 10.681], [3.383, 10.263, 7.876], [2.223, 2.088, 4.015], [2.711, 7.702, 8.917], [6.309, 10.016, 5.419], [0.125, 3.952, 8.717], [3.714, 7.606, 5.505], [6.828, 6.671, 5.542], [3.406, 3.749, 2.057], [8.799, 2.57, 9.281], [4.28, 4.572, 4.838], [1.379, 5.575, 3.595], [1.34, 8.587, 3.745], [3.585, 10.517, 4.991], [1.809, 5.607, 6.862], [9.38, 5.796, 2.87], [2.87, 2.524, 6.71], [10.241, 0.057, 2.488], [10.602, 6.892, 9.308], [8.664, 5.076, 0.156], [8.808, 0.621, 5.154], [8.186, 2.979, 2.734], [3.422, 7.415, 2.214], [8.507, 10.558, 8.2], [10.691, 3.438, 4.696]]}}, "run_times": ["melt and quench on the learned potential PET-MAD-S 1.6, 6 runs (96 to 103 atoms): 2,367 to 6,053 s each on 16 vCPUs (AMD EPYC, Intel Xeon).", "r²SCAN response to a field in our DFT code, 4 runs (103 atoms): 31 to 37 s each on one H100."]}